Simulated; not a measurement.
{"formula": "CsNa2NpF6", "space_group": "R3", "property": "band gap", "method": {"name": "HSE06, without phonons or spin–orbit coupling", "program": "dft", "known_error": "We have no test on such magnets, and in our tests on four magnetic dioxides of actinides HSE06 missed the measured gap by 0.3 eV on average."}, "notes": ["The least direct gap is taken within one spin.", "Spin–orbit coupling, which is left out, splits a partly filled f shell, and may change this gap markedly.", "Coordinates of k are in the reciprocal axes of the conventional cell.", "The remaining notes are on the crystal's structure and ground state.", "A partly filled 5f shell has several states in r²SCAN, and a calculation can end in one that is up to 0.1 eV per atom above the lowest, with another gap and another ranking of the magnetic orders.", "The ground state's moments on neptunium are the spins alone, without the orbital moments that spin–orbit coupling brings. The real moments on neptunium, and their order, may be quite different, or they may vanish.", "r²SCAN puts the filled 5f levels of neptunium too high and the empty ones too low, so the real gap may be much wider than r²SCAN's, as it was by 1.5 to 2 eV in our tests of three dioxides.", "r²SCAN can choose the wrong magnetic order, or give one to a crystal that really has none."], "caution": "The crystal's structure or ground state is in some doubt; see the notes after the results.", "values": {"band_gap_eV": 3.28, "gap_type": "between opposite spins", "valence_top_at": "zone-boundary point k = (0, 0, 1.5)", "conduction_bottom_at": "Γ", "least_direct_gap_eV": 3.33, "least_direct_gap_at": "Γ", "band_gap_with_spin_orbit_eV": null}, "structure": {"cell": {"a": 6.119, "c": 15.954}, "sites": [["Cs", "3a", 0, 0, 0], ["Na", "3a", 0, 0, 0.2347], ["Na", "3a", 0, 0, 0.7429], ["Np", "3a", 0, 0, 0.5304], ["F", "9b", 0.0009, 0.6426, 0.484], ["F", "9b", 0.1553, 0.3671, 0.3034]], "relaxed_in": "r²SCAN", "starting_structure": "a calculated one from the Alexandria database"}, "ground_state": {"method": "r²SCAN", "program": "dft", "energy_above_hull_meV_per_atom": 62, "band_gap_eV": 1.85, "band_gap_with_spin_orbit_eV": 1.68, "magnetic_order": "ferromagnetic", "kind_of_order_is_decided_in_this_method": false}, "notes_on_the_results": {"notes": ["The valence top is in the majority spin, and the conduction bottom in the other.", "HSE06 with spin–orbit coupling isn't set up here for magnets. The change that the coupling makes in r²SCAN would leave a gap of 3.11 eV, but what it does to this partly filled shell there needn't hold in HSE06.", "The remaining notes are on the crystal's structure and ground state.", "The magnetic order is undecided, since the lowest states are too close to rank with confidence."]}, "run_times": {"this_property": ["HSE06 single point with band energies, 2 runs (10 atoms, 50 k-points, bands at 3 k-points, spin-polarised): 90 s to 2.3 min each on 16 vCPUs (Intel Xeon).", "PBEsol+U single point, 2 runs (10 atoms, 16 k-points, spin-polarised): 7 to 27 s each on 4 vCPUs (Intel Xeon).", "PBEsol+U search for the lowest filling of the orbitals (10 atoms, 16 k-points, spin-polarised, light settings): 48 s on 4 vCPUs (Intel Xeon).", "Together these used 66 vCPU-minutes."]}}